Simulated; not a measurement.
{"formula": "DyNiSb", "space_group": "F-43m", "property": "an insulator's quasiparticle gap, as photoemission measures it", "method": {"name": "G₀W₀, starting from the crystal as relaxed in r²SCAN", "program": "dft", "settings": {"start": "HSE06"}, "as_run": ["G₀W₀ from HSE06, by the DFT code, on the structure that r²SCAN relaxed in the DFT code, with the screening's full dependence on frequency and without spin–orbit coupling or phonons."], "by_quantity": ["band gap, least direct gap: G₀W₀ from HSE06"], "in_general": "One step of many-body perturbation theory corrects a starting functional's band edges for screened exchange and correlation. Excitons, phonons and spin–orbit coupling, which usually lower absorption edges, are left out. Started from r²SCAN it averaged 0.1 eV above 24 simple solids' measured gaps, and started from HSE06 0.3, scattering by 0.2. Those tests extrapolated the basis, where this calculation takes the DFT code's correction for it, and their errors needn't hold where compact d or f levels form a band edge. The DFT code calculates the quasiparticle levels. Our own scripts extrapolate them in k-points, apply the DFT code's correction for the incomplete basis, interpolate the corrections onto the crystal's denser bands, and for heavy atoms may estimate spin–orbit coupling from its effect in r²SCAN.", "caveats": ["Our PAW files hold the 4f electrons of Dy in the core, as those of a trivalent ion, so its 4f moments and levels are left out unless a method treats that shell by name."]}, "notes": ["G₀W₀ from HSE06, by the DFT code, on the structure that r²SCAN relaxed in the DFT code, with the screening's full dependence on frequency and without spin–orbit coupling or phonons."], "caution": "Some of these results are doubtful; see the notes after them.", "structure": {"cell": {"a": 6.309}, "sites": [["Dy", "4a", 0, 0, 0], ["Ni", "4c", 0.25, 0.25, 0.25], ["Sb", "4b", 0.5, 0.5, 0.5]], "relaxed_in": "r²SCAN", "starting_structure": "a measured one from the Crystallography Open Database"}, "values": {"band_gap_by_G₀W₀_from_HSE06_in_eV": 0.67, "least_direct_gap_by_G₀W₀_from_HSE06_in_eV": 1.57, "excess_of_the_least_direct_gap_over_the_band_gap_by_G₀W₀_from_HSE06_in_eV": 0.9}, "notes_on_the_results": {"notes": ["Band gap by G₀W₀: 0.67 eV, indirect, from Γ to X. The least direct gap is 1.57 eV, at a point near k = (0.14, 0.05, 0.01). Here k is in the reciprocal axes of the conventional cell.", "In HSE06, G₀W₀'s two edge states lie 0.45 eV apart. With bare exact exchange in place of HSE06's exchange and correlation they would lie 2.6 eV apart, so screening takes back 1.9 eV. The quasiparticles' weights Z are 0.79 at the top and 0.75 at the bottom.", "Convergence: 216 k-points, with the screening and the empty bands cut off at 100 eV, give an unconverged 0.99 eV between the final edge states. Extrapolating the mesh, from 128 and 216 points, changes that by 0.00 eV. The DFT code's own correction for the incomplete basis, taken from two further runs on that finer mesh, one without it and one with it and with the program's own choice of bands and screening cutoff, changes those states' separation by −0.32 eV. The numerical error is about ±0.25 eV, mostly from the basis. That error's share from the basis isn't measured for this crystal, but is taken as 40% of the correction, and at least 0.25 eV.", "The compact d levels of Ni converge very slowly with the basis in GW, so where they form a band edge, the gap rests on the DFT code's correction for that basis, and may be off by a few tenths of an eV. If the gap lies between d levels of Ni, it is among the least sure in GW, and two starts can differ by over 0.5 eV. The 4f electrons of Dy are held in the core, so this is the gap between the other bands, and any 4f level inside it is missed. Spin–orbit coupling on Sb can narrow the gap by tenths of an eV or more where its p or d states form a band edge, above all a degenerate one."], "on_the_method": {"caveats": ["The compact d levels of Ni converge very slowly with the basis in GW, so where they form a band edge, the gap rests on the DFT code's correction for that basis, and may be off by a few tenths of an eV.", "The numerical error is about ±0.25 eV, mostly from the basis. That error's share from the basis isn't measured for this crystal, but is taken as 40% of the correction, and at least 0.25 eV."], "uncertainty_of_the_calculation": {"band gap": "0.25 eV"}}}, "run_times": {"this_calculation": ["G₀W₀@HSE06 quasiparticle energies with their ground state, 2 runs (3 atoms, 165 bands, 100 eV screening cutoff): 53 s (128 k-points) and 73 s (6×6×6 k-mesh) on 4 vCPUs (Intel Xeon).", "G₀W₀@HSE06 quasiparticle energies without the basis correction, with their ground state (3 atoms, 6×6×6 k-mesh, 165 bands, 100 eV screening cutoff): 43 s on 4 vCPUs (Intel Xeon).", "G₀W₀@HSE06 quasiparticle energies with the basis correction, with their ground state (3 atoms, 6×6×6 k-mesh, 120 bands, 100 eV screening cutoff): 42 s on 4 vCPUs (Intel Xeon).", "r²SCAN single point with band energies (3 atoms, 7×7×7 k-mesh, bands at 18 k-points): 4 s on 4 vCPUs (Intel Xeon).", "Together these used 14 vCPU-minutes."]}}